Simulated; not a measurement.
{"reaction": "ZrCp(OEt)3 → ZrCp(OEt)2 + OEt", "what": "Loss of OEt from (cyclopentadienyl)triethoxozirconium as a radical, in the gas", "ligands": {"Cp": "cyclopentadienyl", "OEt": "ethoxo"}, "about": "Each species is calculated as one uncharged molecule in vacuum, in its lowest form found, whatever its form in a real solid, liquid or vapour. Molecules are chosen to fill series, and some have never been made.", "series": ["Loss of OEt from MCp(OEt)3 as a radical, in the gas", "Loss of X from ZrCpX3 as a radical, in the gas", "Loss of OEt from Zr(OEt)3Z as a radical, in the gas", "Loss of OEt from Zr(OEt)ₙCp₄₋ₙ as a radical, in the gas"], "method": {"program": "The DFT code, in Gaussian basis sets, with all electrons and scalar relativity (X2C).", "structures": "Shapes, conformers and spins were searched with the learned potential OrbMol-v2. The lowest few of each spin were then relaxed in PBE0-D3(BJ), which also gave the harmonic vibrations. That used x2c-TZVPPall on C and H, and the energies' basis on other atoms.", "energies": "Single points on those structures, each with a search for lower electronic states, in x2c-TZVPPall (quadruple zeta from K on) with added diffuse functions, and with no counterpoise correction. Open shells are unrestricted, and so is a singlet where that lowers it. Each species has the spin that is lowest in ωB97M-V, which is the main method. ωB97M(2) is a double hybrid. Its second-order term can fail badly for a partly filled d shell, above all in the first row.", "CCSD(T)": "On restricted Hartree–Fock orbitals, in x2c-TZVPPall, plus MP2's change on going to x2c-QZVPPall with added diffuse functions. Hf to Hg instead have cc-pwCVTZ-PP and cc-pwCVQZ-PP, with core potentials. The valence is correlated, with any shells just under it, and the rest is frozen. It isn't extrapolated to a complete basis.", "thermal_terms": "An ideal gas at 1 bar, of rigid rotors with PBE0-D3(BJ)'s unscaled harmonic vibrations. The entropy of modes under about 100 cm⁻¹ is damped by Grimme's formula. Only one conformer counts, so entropies and free energies of floppy molecules are rough. All the methods share these terms, and the spin–orbit shift.", "charges_and_bond_orders": "Intrinsic charges and spin populations come from the DFT code's own form of intrinsic atomic orbitals, and bond orders are Wiberg–Mayer indices in similar orbitals.", "spin_orbit_coupling": "Its shift is that of self-consistent two-component PBE0, in a triple-zeta basis with spin–orbit core potentials on heavy atoms. A light degenerate radical has its first-order lowering instead, and a free F, Cl or Br atom has its hydride's shift plus that lowering (an atom's from the DFT code's built-in PBE atom)."}, "check_against_measurements": "This reaction counts as unchecked, as the check had too few cases like it. On 30 measured transition metals' bond enthalpies (nearly all to F, Cl or methyl, and none of them to Zr or Hf), ωB97M-V is off by a mean of 18 kJ/mol (4.8%), and passes the marks that were set beforehand.", "check_of_the_search": "Of 139 random reactions that were searched again, with 2.5 times the effort and other random starts, 0 of 263 species and 2 of 32 saddles came out over 4 kJ/mol lower. The largest fall in a barrier was 41 kJ/mol (13%). The reaction enthalpies moved by a mean of 0.1 kJ/mol (0.04%). That leaves out 1 whose repeat hadn't ended.", "products_less_reactants": {"enthalpy_at_298_K_kJ_per_mol": {"ωB97M-V": 441.0, "PBE0-D3(BJ)": 424.0, "r²SCAN-D4": 423.4, "ωB97M(2)": 447.1, "CCSD(T)": 451.1}, "agreement": "The 5 values agree on its sign. They span 28 kJ/mol, or 6% of ωB97M-V's.", "its_parts_kJ_per_mol": {"ωB97M-V electronic energy": 455.0, "spin–orbit shift": -0.1, "PBE0-D3(BJ) zero-point energy": -15.3, "heating to 298 K": 1.4}, "PBE0-D3(BJ)_entropy_at_298_K_J_per_mol_K": 195, "ωB97M-V_Gibbs_energy_at_1_bar_kJ_per_mol": {"298 K": 383, "500 K": 340, "700 K": 298}, "D3(BJ)_dispersion's_part_of_PBE0's_value_kJ_per_mol": 18.2}, "the_broken_bond_in_PBE0-D3(BJ)": {"ligand": "OEt", "distances_Å": {"Zr–O": 1.937}, "bond_order": 0.96, "relaxed_force_constant_N_per_m": 321, "ligand's_intrinsic_charge_e": -0.38, "ligand's_Bader_charge_e": -0.65, "electronic_energy_to_part_the_unrelaxed_fragments_kJ_per_mol": 481, "their_relaxation_afterwards_kJ_per_mol": {"the rest": -38, "the ligand": -5}}, "ceilings_on_the_rate": {"method": "A rough ceiling, as no path was searched: the equilibrium constant, times the rate at which the two products would rejoin if every collision of hard spheres 5 Å across did so, and at most kT/h. A barrier to rejoining, a change of spin or the need to line up makes the real rate lower, perhaps by powers of ten. It's the forward rate alone, in the high-pressure limit, so a small molecule at a reactor's pressure can be far slower, and a surface far faster. The rates aren't checked against measurements, and an error of 10 kJ/mol changes one 8-fold at 300 °C. The methods share their entropies, whose error can be tenfold too, and isn't in the spread.", "200 °C": {"log10_of_the_rate_per_s": {"ωB97M-V": -28.4, "PBE0-D3(BJ)": -26.5, "r²SCAN-D4": -26.5, "ωB97M(2)": -29.1, "CCSD(T)": -29.5}, "spread_across_methods_in_powers_of_ten": 3.1, "in_ωB97M-V": {"set_by": "the products' parting", "ΔH_kJ_per_mol": 440, "log10_of_the_prefactor_of_exp(−ΔH/RT)_per_s": 20.2}}, "300 °C": {"log10_of_the_rate_per_s": {"ωB97M-V": -19.9, "PBE0-D3(BJ)": -18.3, "r²SCAN-D4": -18.3, "ωB97M(2)": -20.4, "CCSD(T)": -20.8}, "spread_across_methods_in_powers_of_ten": 2.5, "in_ωB97M-V": {"set_by": "the products' parting", "ΔH_kJ_per_mol": 439, "log10_of_the_prefactor_of_exp(−ΔH/RT)_per_s": 20.2}}, "400 °C": {"log10_of_the_rate_per_s": {"ωB97M-V": -13.9, "PBE0-D3(BJ)": -12.5, "r²SCAN-D4": -12.5, "ωB97M(2)": -14.3, "CCSD(T)": -14.6}, "spread_across_methods_in_powers_of_ten": 2.1, "in_ωB97M-V": {"set_by": "the products' parting", "ΔH_kJ_per_mol": 438, "log10_of_the_prefactor_of_exp(−ΔH/RT)_per_s": 20.1}}}, "species": [{"species": "ZrCp(OEt)3", "name": "(cyclopentadienyl)triethoxozirconium", "formula": "C11H20O3Zr", "spin": "singlet", "starts_relaxed": {"by the learned potential": 48, "by DFT, until clearly higher": 2}, "in_PBE0-D3(BJ)": {"bonds_to_the_centre": [{"ligand": "Cp", "count": 1, "binds": "by 5 of its 5 possible donor atoms", "distances_Å": {"Zr–C": [2.534, 2.541, 2.542, 2.543, 2.543]}, "sum_of_those_bonds'_orders": 1.03, "ligand's_intrinsic_charge_e": -0.39}, {"ligand": "OEt", "count": 3, "distances_Å": {"Zr–O": 1.936}, "bond_order": 0.96, "relaxed_force_constant_N_per_m": 324, "ligand's_intrinsic_charge_e": -0.38}], "angles_degrees": {"Cp–Zr–O": [111, 113, 114], "O–Zr–O": [106]}, "centre's_charge_e": {"intrinsic": 1.52, "Bader": 2.5}, "dipole_moment_D": 1.2, "highest_filled_level_eV": -6.95, "orbital_gap_eV": 6.7, "zero_point_energy_kJ_per_mol": 772.3, "entropy_at_298_K_J_per_mol_K": 609, "strongest_harmonic_infrared_bands_[cm⁻¹,km/mol]": [[535, 209], [815, 189], [1192, 1309], [2983, 255], [3119, 141]], "atoms_Å": "Zr 0.000 0.000 0.000; C 0.825 -0.661 -2.313; C 1.863 -0.995 -1.413; C 1.403 -2.038 -0.586; C 0.077 -2.342 -0.964; C -0.274 -1.496 -2.038; H 0.865 0.111 -3.066; H 2.831 -0.520 -1.359; H 1.956 -2.505 0.214; H -0.558 -3.086 -0.507; H -1.228 -1.478 -2.542; C 2.535 -0.475 3.005; C 1.123 -1.011 2.886; O 0.432 -0.413 1.841; H 3.058 -0.942 3.843; H 3.101 -0.677 2.093; H 2.520 0.604 3.162; H 0.578 -0.833 3.822; H 1.149 -2.100 2.740; C -3.294 1.190 -1.777; C -3.180 0.165 -0.668; O -1.926 0.190 -0.072; H -3.103 2.192 -1.389; H -4.292 1.174 -2.221; H -2.564 0.988 -2.564; H -3.381 -0.840 -1.068; H -3.942 0.357 0.096; C 0.322 3.493 -1.960; C 1.334 2.742 -1.121; O 0.728 1.761 -0.348; H -0.193 2.812 -2.641; H -0.428 3.962 -1.321; H 0.809 4.270 -2.552; H 2.093 2.286 -1.774; H 1.864 3.441 -0.462"}}, {"species": "ZrCp(OEt)2", "name": "(cyclopentadienyl)diethoxozirconium", "formula": "C9H15O2Zr", "spin": "doublet", "⟨S²⟩_in_ωB97M-V": 0.752, "starts_relaxed": {"by the learned potential": 44, "by DFT, until clearly higher": 3}, "in_PBE0-D3(BJ)": {"bonds_to_the_centre": [{"ligand": "Cp", "count": 1, "binds": "by 5 of its 5 possible donor atoms", "distances_Å": {"Zr–C": [2.5, 2.5, 2.507, 2.544, 2.547]}, "sum_of_those_bonds'_orders": 1.13, "ligand's_intrinsic_charge_e": -0.42}, {"ligand": "OEt", "count": 2, "distances_Å": {"Zr–O": 1.927}, "bond_order": 1.02, "relaxed_force_constant_N_per_m": 362, "ligand's_intrinsic_charge_e": -0.36}], "angles_degrees": {"Cp–Zr–O": [121, 124], "O–Zr–O": [114]}, "centre's_charge_e": {"intrinsic": 1.14, "Bader": 1.96}, "centre's_intrinsic_spin_population": 1.0, "dipole_moment_D": 0.07, "highest_filled_level_eV": -4.18, "orbital_gap_eV": 3.21, "zero_point_energy_kJ_per_mol": 587.8, "entropy_at_298_K_J_per_mol_K": 526, "strongest_harmonic_infrared_bands_[cm⁻¹,km/mol]": [[532, 95], [1195, 800], [1219, 181], [3007, 190], [3124, 137]], "atoms_Å": "Zr 0.000 0.000 0.000; C 0.914 2.179 -0.942; C 1.327 2.137 0.398; C 0.174 2.184 1.218; C -0.951 2.282 0.370; C -0.500 2.250 -0.970; H 1.559 2.130 -1.807; H 2.346 2.051 0.746; H 0.164 2.192 2.297; H -1.981 2.333 0.689; H -1.115 2.323 -1.853; C -3.794 -0.366 1.273; C -2.809 -1.468 0.948; O -1.585 -0.961 0.528; H -3.975 0.257 0.395; H -4.748 -0.785 1.600; H -3.407 0.270 2.072; H -3.218 -2.115 0.162; H -2.651 -2.101 1.830; C 3.840 -0.735 -0.675; C 2.681 -1.669 -0.956; O 1.468 -1.122 -0.555; H 4.784 -1.183 -0.993; H 3.904 -0.520 0.394; H 3.711 0.209 -1.208; H 2.836 -2.622 -0.436; H 2.636 -1.895 -2.029"}}, {"species": "OEt", "name": "ethoxyl radical", "formula": "C2H5O", "smiles": "CC[O]", "spin": "doublet", "⟨S²⟩_in_ωB97M-V": 0.754}], "run_times": ["search over shapes, conformers and spins, with the learned potential OrbMol-v2, 3 runs (8 to 35 atoms): 22 to 580 s each on 4 vCPUs (AMD EPYC).", "PBE0-D3(BJ) relaxations and vibrations, in the DFT code, 2 runs (27 to 35 atoms): 703 to 772 s each on 16 vCPUs (AMD EPYC).", "single points in four functionals, with PBE0's charges and bond orders, in the DFT code, 2 runs (27 to 35 atoms): 269 to 435 s each on 16 vCPUs (AMD EPYC).", "PBE0-D3(BJ) relaxations and vibrations, in the DFT code (8 atoms): 45 s on 4 vCPUs (AMD EPYC).", "single points in four functionals, with PBE0's charges and bond orders, in the DFT code (8 atoms): 31 s on 4 vCPUs (AMD EPYC).", "PBE0 single points without and with spin–orbit coupling, in the DFT code (35 atoms): 38 s on 16 vCPUs (AMD EPYC).", "CCSD(T) in a triple-zeta basis, and MP2 in a quadruple-zeta one, in the DFT code, 2 runs (27 to 35 atoms): 79 to 140 s each on one H200.", "PBE0 single points without and with spin–orbit coupling, in the DFT code (27 atoms): 264 s on 8 vCPUs (AMD EPYC).", "PBE0 single points without and with spin–orbit coupling, in the DFT code (8 atoms): 19 s on 4 vCPUs (AMD EPYC).", "CCSD(T) in a triple-zeta basis, and MP2 in a quadruple-zeta one, in the DFT code (8 atoms): 27 s on 8 vCPUs (AMD EPYC).", "PBE0-D3(BJ) single points of the two unrelaxed fragments, in the DFT code (27 atoms): 38 s on 8 vCPUs (AMD EPYC)."]}